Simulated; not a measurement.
{"formula": "Zn2Sn2Sb3P", "space_group": "C2", "property": "surface energy and band edges", "of": {"face": "(0 0 1)", "termination": "half a plane of Sb, with Zn at 0.88 Å beneath it as cut"}, "method": {"name": "r²SCAN+rVV10 on a slab, with HSE06 for the band edges that are marked so", "program": "dft", "known_error": "In our tests on ten faces, ionisation energies were on average 0.4 eV off in HSE06 and 0.8 in r²SCAN, and up to 1.1 and 1.7 too low (MgO), and seven faces' affinities 0.3 and 0.4 eV off on average, and up to 0.9 and 1.2; the surface energy is untested."}, "notes": ["The cut leaves half of one plane on each side, and a face that ends in a whole plane can have very different values.", "The cut breaks 7.2 Zn–Sb (2.63 to 2.66 Å) and 2.4 Sn–Sb (2.83 Å) bonds per nm², for the two new faces together.", "The slab is bare and stoichiometric. A learned potential (PET-OMat) chose its cut and starting positions, from which r²SCAN+rVV10 relaxed it, with its middle held. A reconstruction may have been missed.", "The remaining notes are on the crystal's structure and ground state.", "The ground state's two gaps alone don't show whether spin–orbit coupling has inverted the bands.", "With spin–orbit coupling a gap in r²SCAN+rVV10 is usually too narrow, unless the bands are inverted, so it needn't be nearer the real one than the gap without."], "caution": "Some of these results are doubtful; see the notes after them.", "structure": {"cell": {"a": 13.663, "b": 6.126, "c": 6.108, "beta": 116.38}, "sites": [["Zn", "4c", 0.1148, 0, 0.8399], ["Sn", "4c", 0.1212, 0.4611, 0.3856], ["Sb", "2a", 0, 0.7525, 0], ["Sb", "4c", 0.2494, 0.7282, 0.7824], ["P", "2b", 0, 0.2131, 0.5]], "relaxed_in": "r²SCAN+rVV10", "starting_structure": "a calculated one from the Open Quantum Materials Database", "slab": {"atoms": 64, "thickness_A": 21.9, "surface_cell": {"a": 6.13, "b": 13.66, "gamma": 90.0}}}, "values": {"surface_energy_J_per_m2": 0.66, "ionisation_energy_eV": 4.55, "electron_affinity_eV": 4.24, "ionisation_energy_hse06_eV": 4.66, "electron_affinity_hse06_eV": 4.02, "gap_at_face_eV": 0.31, "tensile_surface_stress_averaged_over_directions_N_per_m": 1.5, "outer_atoms_move_out_from_slab_middle_A": {"Sb": -0.14}}, "ground_state": {"method": "r²SCAN+rVV10", "program": "dft", "energy_above_hull_meV_per_atom": 21, "magnetic_order": "none"}, "notes_on_the_results": {"notes": ["Relaxing forms new Sb–Sb bonds of 2.90 Å.", "It moves Zn atoms by up to 1.7 Å, so the values are of a face that has rearranged, and may no longer end as it was cut.", "The values leave out spin–orbit coupling, which takes the crystal's gap from 0.31 to 0.18 eV, and can move both band edges. If it inverts the bands, the real face may have states that cross the gap.", "Another cut of this face gives 0.7 J/m², as the mean of its two sides.", "Another cut of this face gives 0.66 J/m², as the mean of its two sides.", "The remaining notes are on the crystal's structure and ground state.", "In r²SCAN+rVV10, a gap as narrow as this crystal's is often half the real one, or less."]}, "run_times": {"this_property": ["The learned potential PET-OMat, first guess at the structure, which DFT may not use (8 atoms): 12 s on 4 vCPUs (Intel Xeon).", "The learned potential PET-OMat, screening and relaxations of candidate slabs, 4 runs (at most 128 atoms): from 47 s (1 face) to 3.1 min (15 faces) on 16 vCPUs, summing to 5.6 min.", "r²SCAN+rVV10 single point, 31 runs: from 19 s (16 atoms, 105 k-points) to 6.6 min (64 atoms, 40 k-points, cell with vacuum) on 16 vCPUs (AMD EPYC), summing to 53 min.", "r²SCAN+rVV10 single point, 2 runs (8 atoms, 140 k-points): 41 to 42 s each on 4 vCPUs (AMD EPYC).", "r²SCAN+rVV10 relaxation in a fixed cell, 12 runs (cell with vacuum): from 42 s (24 atoms, 12 k-points, 6 steps) to 4.8 min (64 atoms, 18 k-points, 7 steps) on 16 vCPUs (AMD EPYC), summing to 26 min.", "HSE06 single point with band energies (8 atoms, 75 k-points, bands at 2 k-points): 33 s on 16 vCPUs (AMD EPYC).", "r²SCAN+rVV10 single point with band energies (8 atoms, 75 k-points, bands at 1 k-point): 17 s on 4 vCPUs (AMD EPYC).", "r²SCAN+rVV10 single point with band energies, 3 runs (64 atoms, cell with vacuum): from 2.5 min (15 k-points, bands at 14 k-points) to 3.5 min (12 k-points, bands at 17 k-points) on 16 vCPUs (AMD EPYC), summing to 9.2 min.", "HSE06 single point, 2 runs (cell with vacuum): 15 min (24 atoms, 12 k-points) and 74 min (48 atoms, 6 k-points) on 16 vCPUs (AMD EPYC).", "HSE06 single point, 3 runs (48 atoms, cell with vacuum): from 39 min (6 k-points) to 62 min (8 k-points) on 32 vCPUs (AMD EPYC), summing to 2.6 h.", "Together these used 131 vCPU-hours.", "These runs were for 6 cuts of its faces together."]}}